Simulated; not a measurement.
{"series": "A free film of a compound in the phase monoclinic (P2₁/c) with (010) faces, 6 layers of cations thick, at -3% biaxial strain, bare", "what_changes": "the compound", "about": "These values are gathered from the members' own records, and the series may have further members that aren't given here. A pair of members is compared in the methods that have both. The methods disagree on it if two put it in opposite orders, each by more than any stated margin, and it's otherwise too close to tell if one is within that margin. Signs are counted likewise. A percentage is null where the mean size is within the margin. Agreement between methods doesn't show that they're right.", "quantities": [{"quantity": "the mean surface energy of its two faces, in J/m²", "methods_and_checks": ["Single points, in VASP unless another code is named, on r²SCAN+rVV10 structures that the learned potential PET-MAD searched, at 0 K with static nuclei. One-shot HSE06 is HSE06's energy and levels on r²SCAN+rVV10's orbitals, without self-consistency. r²SCAN+rVV10's bare surface energies, as means over Wulff shapes, against 17 measured on oxides, nearly all by calorimetry on powders: 28% off on average (our mark is 25%), and 7 are too large in size; the changes between them are 79% off (mark 50%), and 37 of 49 go the right way. This missed our marks. The measurements disagree too: monoclinic ZrO2 has 3.45 J/m² by its heat of solution (Radha et al., 2009), and 1.93 by that of adsorbing water (Drazin and Castro, 2015). r²SCAN+rVV10's shifts of the outer atoms, against 18 from diffraction on TiO2, Al2O3, MgO and ZnO: 64% off on average (our mark is 40%), and 12 are too large in size; 16 of 18 have the right sign. This missed our marks. A search with twice the effort, from another seed, found a lower form, by over 0.02 J/m², in 0 of 40 bare films that keep their phase. The largest gain was 0.00 J/m², or 0% of their mean surface energy. The records give the forms so found, but a film with no such start may have missed as much."], "members": [{"member": "HfO2", "r²SCAN+rVV10": 1.835, "r²SCAN": 1.575, "PBEsol": 1.489, "LDA": 1.728, "one-shot HSE06": 1.409, "HSE06": 1.403}, {"member": "ZrO2", "r²SCAN+rVV10": 1.646, "r²SCAN": 1.407, "PBEsol": 1.333, "LDA": 1.571, "one-shot HSE06": 1.265, "HSE06": 1.265}, {"member": "Hf0.5Zr0.5O2", "r²SCAN+rVV10": 1.725, "r²SCAN": 1.475, "PBEsol": 1.4, "LDA": 1.64, "one-shot HSE06": 1.325, "HSE06": 1.321}], "agreement": {"margin": 0.02, "all methods": {"on_each_member's_sign": {"agree": 3, "disagree": 0}, "on_each_pair's_order": {"agree": 3, "disagree": 0}}, "r²SCAN against r²SCAN+rVV10": {"on_each_member's_sign": {"agree": 3, "disagree": 0}, "on_each_pair's_order": {"agree": 3, "disagree": 0}, "mean_difference": -0.25, "mean_absolute_difference_as_percent_of_the_mean_size": 14.4, "mean_absolute_difference_in_changes_between_members_as_percent_of_their_mean_size": 11.1}, "PBEsol against r²SCAN+rVV10": {"on_each_member's_sign": {"agree": 3, "disagree": 0}, "on_each_pair's_order": {"agree": 3, "disagree": 0}, "mean_difference": -0.328, "mean_absolute_difference_as_percent_of_the_mean_size": 18.9, "mean_absolute_difference_in_changes_between_members_as_percent_of_their_mean_size": 17.5}, "LDA against r²SCAN+rVV10": {"on_each_member's_sign": {"agree": 3, "disagree": 0}, "on_each_pair's_order": {"agree": 3, "disagree": 0}, "mean_difference": -0.089, "mean_absolute_difference_as_percent_of_the_mean_size": 5.1, "mean_absolute_difference_in_changes_between_members_as_percent_of_their_mean_size": 16.9}, "one-shot HSE06 against r²SCAN+rVV10": {"on_each_member's_sign": {"agree": 3, "disagree": 0}, "on_each_pair's_order": {"agree": 3, "disagree": 0}, "mean_difference": -0.402, "mean_absolute_difference_as_percent_of_the_mean_size": 23.2, "mean_absolute_difference_in_changes_between_members_as_percent_of_their_mean_size": 23.8}, "HSE06 against r²SCAN+rVV10": {"on_each_member's_sign": {"agree": 3, "disagree": 0}, "on_each_pair's_order": {"agree": 3, "disagree": 0}, "mean_difference": -0.406, "mean_absolute_difference_as_percent_of_the_mean_size": 23.4, "mean_absolute_difference_in_changes_between_members_as_percent_of_their_mean_size": 27.0}}}, {"quantity": "the film's energy over the compound's usual crystal, in meV per cation", "methods_and_checks": ["Single points, in VASP unless another code is named, on r²SCAN+rVV10 structures that the learned potential PET-MAD searched, at 0 K with static nuclei. One-shot HSE06 is HSE06's energy and levels on r²SCAN+rVV10's orbitals, without self-consistency. r²SCAN+rVV10's bare surface energies, as means over Wulff shapes, against 17 measured on oxides, nearly all by calorimetry on powders: 28% off on average (our mark is 25%), and 7 are too large in size; the changes between them are 79% off (mark 50%), and 37 of 49 go the right way. This missed our marks. The measurements disagree too: monoclinic ZrO2 has 3.45 J/m² by its heat of solution (Radha et al., 2009), and 1.93 by that of adsorbing water (Drazin and Castro, 2015). r²SCAN+rVV10's shifts of the outer atoms, against 18 from diffraction on TiO2, Al2O3, MgO and ZnO: 64% off on average (our mark is 40%), and 12 are too large in size; 16 of 18 have the right sign. This missed our marks. A search with twice the effort, from another seed, found a lower form, by over 0.02 J/m², in 0 of 40 bare films that keep their phase. The largest gain was 0.00 J/m², or 0% of their mean surface energy. The records give the forms so found, but a film with no such start may have missed as much."], "members": [{"member": "HfO2", "r²SCAN+rVV10": 527.1, "r²SCAN": 476.7, "PBEsol": 439.5, "LDA": 470.9, "one-shot HSE06": 434.3, "HSE06": 433.4}, {"member": "ZrO2", "r²SCAN+rVV10": 480.0, "r²SCAN": 432.3, "PBEsol": 391.6, "LDA": 427.5, "one-shot HSE06": 391.1, "HSE06": 391.7}, {"member": "Hf0.5Zr0.5O2", "r²SCAN+rVV10": 499.6, "r²SCAN": 450.4, "PBEsol": 412.4, "LDA": 446.6, "one-shot HSE06": 409.4, "HSE06": 409.2}], "agreement": {"margin": 3.0, "all methods": {"on_each_member's_sign": {"agree": 3, "disagree": 0}, "on_each_pair's_order": {"agree": 3, "disagree": 0}}, "r²SCAN against r²SCAN+rVV10": {"on_each_member's_sign": {"agree": 3, "disagree": 0}, "on_each_pair's_order": {"agree": 3, "disagree": 0}, "mean_difference": -49.1, "mean_absolute_difference_as_percent_of_the_mean_size": 9.8, "mean_absolute_difference_in_changes_between_members_as_percent_of_their_mean_size": 5.7}, "PBEsol against r²SCAN+rVV10": {"on_each_member's_sign": {"agree": 3, "disagree": 0}, "on_each_pair's_order": {"agree": 3, "disagree": 0}, "mean_difference": -87.7, "mean_absolute_difference_as_percent_of_the_mean_size": 17.5, "mean_absolute_difference_in_changes_between_members_as_percent_of_their_mean_size": 2.5}, "LDA against r²SCAN+rVV10": {"on_each_member's_sign": {"agree": 3, "disagree": 0}, "on_each_pair's_order": {"agree": 3, "disagree": 0}, "mean_difference": -53.9, "mean_absolute_difference_as_percent_of_the_mean_size": 10.7, "mean_absolute_difference_in_changes_between_members_as_percent_of_their_mean_size": 7.9}, "one-shot HSE06 against r²SCAN+rVV10": {"on_each_member's_sign": {"agree": 3, "disagree": 0}, "on_each_pair's_order": {"agree": 3, "disagree": 0}, "mean_difference": -90.6, "mean_absolute_difference_as_percent_of_the_mean_size": 18.0, "mean_absolute_difference_in_changes_between_members_as_percent_of_their_mean_size": 8.3}, "HSE06 against r²SCAN+rVV10": {"on_each_member's_sign": {"agree": 3, "disagree": 0}, "on_each_pair's_order": {"agree": 3, "disagree": 0}, "mean_difference": -90.8, "mean_absolute_difference_as_percent_of_the_mean_size": 18.1, "mean_absolute_difference_in_changes_between_members_as_percent_of_their_mean_size": 11.5}}}, {"quantity": "the film's gap, in eV", "methods_and_checks": ["Single points, in VASP unless another code is named, on r²SCAN+rVV10 structures that the learned potential PET-MAD searched, at 0 K with static nuclei. One-shot HSE06 is HSE06's energy and levels on r²SCAN+rVV10's orbitals, without self-consistency. The crystals' ionisation energies in HSE06, one-shot or self-consistent, against 9 from photoemission on oxides and GaN: 7% off on average (our mark is 10%), and 3 are too large in size; the changes between them are 71% off (mark 50%), and 24 of 27 go the right way. This missed our marks. A search with twice the effort, from another seed, found a lower form, by over 0.02 J/m², in 0 of 40 bare films that keep their phase. The largest gain was 0.00 J/m², or 0% of their mean surface energy. The records give the forms so found, but a film with no such start may have missed as much. One-shot gaps are wider than self-consistent ones by 10% in TiO2, 32% in CeO2, and within 5% of them in our other compounds that had both."], "members": [{"member": "HfO2", "r²SCAN+rVV10": 4.35, "one-shot HSE06": 5.58, "HSE06": 5.5}, {"member": "ZrO2", "r²SCAN+rVV10": 3.97, "one-shot HSE06": 5.17, "HSE06": 5.09}, {"member": "Hf0.5Zr0.5O2", "r²SCAN+rVV10": 4.1, "one-shot HSE06": 5.32, "HSE06": 5.24}], "agreement": {"margin": 0.05, "all methods": {"on_each_member's_sign": {"agree": 3, "disagree": 0}, "on_each_pair's_order": {"agree": 3, "disagree": 0}}, "one-shot HSE06 against r²SCAN+rVV10": {"on_each_member's_sign": {"agree": 3, "disagree": 0}, "on_each_pair's_order": {"agree": 3, "disagree": 0}, "mean_difference": 1.22, "mean_absolute_difference_as_percent_of_the_mean_size": 29.4, "mean_absolute_difference_in_changes_between_members_as_percent_of_their_mean_size": 7.9}, "HSE06 against r²SCAN+rVV10": {"on_each_member's_sign": {"agree": 3, "disagree": 0}, "on_each_pair's_order": {"agree": 3, "disagree": 0}, "mean_difference": 1.14, "mean_absolute_difference_as_percent_of_the_mean_size": 27.5, "mean_absolute_difference_in_changes_between_members_as_percent_of_their_mean_size": 7.9}}}, {"quantity": "the crystal's ionisation energy through the film's faces, as their mean, in eV", "methods_and_checks": ["Single points, in VASP unless another code is named, on r²SCAN+rVV10 structures that the learned potential PET-MAD searched, at 0 K with static nuclei. One-shot HSE06 is HSE06's energy and levels on r²SCAN+rVV10's orbitals, without self-consistency. The crystals' ionisation energies in HSE06, one-shot or self-consistent, against 9 from photoemission on oxides and GaN: 7% off on average (our mark is 10%), and 3 are too large in size; the changes between them are 71% off (mark 50%), and 24 of 27 go the right way. This missed our marks. A search with twice the effort, from another seed, found a lower form, by over 0.02 J/m², in 0 of 40 bare films that keep their phase. The largest gain was 0.00 J/m², or 0% of their mean surface energy. The records give the forms so found, but a film with no such start may have missed as much. One-shot gaps are wider than self-consistent ones by 10% in TiO2, 32% in CeO2, and within 5% of them in our other compounds that had both."], "members": [{"member": "HfO2", "r²SCAN+rVV10": 8.46, "one-shot HSE06": 9.2, "HSE06": 9.24}, {"member": "ZrO2", "r²SCAN+rVV10": 8.27, "one-shot HSE06": 9.01, "HSE06": 9.05}, {"member": "Hf0.5Zr0.5O2", "r²SCAN+rVV10": 8.35, "one-shot HSE06": 9.09, "HSE06": 9.13}], "agreement": {"margin": 0.05, "all methods": {"on_each_member's_sign": {"agree": 3, "disagree": 0}, "on_each_pair's_order": {"agree": 3, "disagree": 0}}, "one-shot HSE06 against r²SCAN+rVV10": {"on_each_member's_sign": {"agree": 3, "disagree": 0}, "on_each_pair's_order": {"agree": 3, "disagree": 0}, "mean_difference": 0.74, "mean_absolute_difference_as_percent_of_the_mean_size": 8.9, "mean_absolute_difference_in_changes_between_members_as_percent_of_their_mean_size": 0.0}, "HSE06 against r²SCAN+rVV10": {"on_each_member's_sign": {"agree": 3, "disagree": 0}, "on_each_pair's_order": {"agree": 3, "disagree": 0}, "mean_difference": 0.78, "mean_absolute_difference_as_percent_of_the_mean_size": 9.3, "mean_absolute_difference_in_changes_between_members_as_percent_of_their_mean_size": 0.0}}}, {"quantity": "the mean surface stress, in N/m", "methods_and_checks": ["Single points, in VASP unless another code is named, on r²SCAN+rVV10 structures that the learned potential PET-MAD searched, at 0 K with static nuclei. One-shot HSE06 is HSE06's energy and levels on r²SCAN+rVV10's orbitals, without self-consistency. It hasn't been checked against measurements. A search with twice the effort, from another seed, found a lower form, by over 0.02 J/m², in 0 of 40 bare films that keep their phase. The largest gain was 0.00 J/m², or 0% of their mean surface energy. The records give the forms so found, but a film with no such start may have missed as much."], "members": [{"member": "HfO2", "r²SCAN+rVV10": -0.51}, {"member": "ZrO2", "r²SCAN+rVV10": -0.67}, {"member": "Hf0.5Zr0.5O2", "r²SCAN+rVV10": -0.61}]}]}